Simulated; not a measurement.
{"formula": "YO(OH)", "space_group": "P2_1/m", "property": "lattice thermal conductivity", "of": {"temperature_K": 300}, "method": {"name": "the phonons' Boltzmann equation with three-phonon, four-phonon and isotope scattering, and wave-like tunnelling between branches, on forces from r²SCAN", "program": "The DFT code, phono3py 4.13 and FourPhonon 1.3, with our own scripts for the force constants", "known_error": "In our tests near 300 K, some in PBEsol, crystals that were too anharmonic for this method or had imaginary modes came out at 0.3 to 4 times the measured value."}, "notes": ["The crystal is taken as perfectly ordered, and any mixing of its elements on one kind of site, as in a solid solution, would usually lower the conductivity, and greatly if their masses differ widely.", "An element's sites are numbered in the order in which the structure lists them.", "Wavevectors q are in the reciprocal axes of the conventional cell.", "The remaining notes are on the crystal's structure and ground state.", "The gap in r²SCAN is typically 20 to 30% too narrow, by our tests."], "caution": "Some of these results are doubtful; see the notes after them.", "structure": {"cell": {"a": 4.302, "b": 3.639, "c": 5.965, "beta": 108.96}, "sites": [["Y", "2e", 0.1681, 0.25, 0.3111], ["O", "2e", 0.734, 0.25, 0.4493], ["O", "2e", 0.7497, 0.25, 0.9381], ["H", "2e", 0.5198, 0.25, 0.9219]], "relaxed_in": "r²SCAN", "starting_structure": "a calculated one from the Materials Project"}, "values": {"conductivity_W_per_m_K": null}, "ground_state": {"method": "r²SCAN", "program": "dft", "energy_above_hull_meV_per_atom": 0, "magnetic_order": "none"}, "notes_on_the_results": {"notes": ["The conductivity isn't settled, since the calculation gives its phonons a mean width of 86.6% of their frequencies, counting none as over 100%, which is too wide for the method, whose limit is 8%. That width may be the method's error, since the crystal has stiff bonds, with phonons up to 3811 cm⁻¹, and where such bonds swing, as in a molecular ion, this method can overstate four-phonon scattering. Without four-phonon scattering, whose calculated rates are unsure once they are so high, the mean width would be 6.5%. The fitted force constants give no imaginary phonon.", "The mesh of phonons is too coarse for it. The solution itself came to 0.74 W/(m K), as a mean over directions. That and the figures below may be far off, and count as no values. In our tests, crystals that were too anharmonic mostly came out at 0.4 to 0.9 times their measured conductivities, but CuI at 4 times. The force constants were fitted to the forces in 178 randomly displaced supercells, with Born charges found by perturbation theory with r²SCAN.", "By direction, the solution came to 1.26 W/(m K) along a, 0.37 along b and 0.60 along c, and its principal values are 0.37, 0.57 and 1.27. The lowest lies along b. These values by direction aren't settled, since the mesh of phonons is too coarse for them.", "The heat capacity is 2.66 MJ/(m³ K). In displacements as large as classical thermal motion's, the cubic forces are 18% of the harmonic ones. The strongest bonds set that figure, which says little of a loosely held atom. Over all the modes, most of which carry little heat, the phonons' widths are on average 86.6% of their frequencies, and would be 6.5% without four-phonon scattering. Four-phonon collisions make 75% of the scattering of those that carry the heat.", "Half of the heat is carried by phonons below 49 cm⁻¹, and nine tenths below 223, in a spectrum that reaches 3811 and whose widest gap runs from 824 to 3789. Half is carried by free paths of over 7.1 nm, in modes that hold 0.11% of the heat capacity. Half is carried by phonons that are faster than 3.9 km/s, and half by those that live longer than 1.9 ps. These medians follow whichever modes still carry the heat, so more scattering can raise them.", "By frequency, in steps of 50 cm⁻¹ from zero, the shares of the heat are 50, 27, 7, 4, 3, 2, 2 and 2%, with 3% above 400. By branch, counted from the lowest at each wavevector, the first 6 carry 21, 14, 49, 1, 0 and 3%, and the other 18 together 11%.", "These are the 8 modes with the largest shares of the heat on this mesh of 1,287 wavevectors, each with its number of equivalent wavevectors, its frequency, speed and lifetime, and their joint share: branch 3 at q = (0, 0, 1/9), ×2, 44 cm⁻¹, 6.7 km/s, 13 ps, 28.8%; branch 3 at q = (1/11, 0, 1/9), ×2, 73 cm⁻¹, 6.1 km/s, 2.8 ps, 4.3%; branch 3 at q = (2/11, 0, 0), ×2, 93 cm⁻¹, 5.5 km/s, 2.4 ps, 2.7%; branch 1 at q = (1/11, 0, 0), ×2, 24 cm⁻¹, 3.3 km/s, 3.6 ps, 2.2%; branch 1 at q = (0, 0, 1/9), ×2, 21 cm⁻¹, 3.2 km/s, 4.1 ps, 2.1%; branch 3 at q = (0, 1/13, 0), ×2, 45 cm⁻¹, 6.3 km/s, 0.89 ps, 2.0%; branch 3 at q = (1/11, 0, 0), ×2, 48 cm⁻¹, 6.3 km/s, 0.85 ps, 1.9%; branch 1 at q = (2/11, 0, 0), ×2, 48 cm⁻¹, 3.2 km/s, 4.9 ps, 1.9%. The modes nearest Γ also stand for the longer waves that the mesh misses, so their shares, and those of the lowest frequencies, depend on the mesh. The four-phonon rates are sampled at random, so the lifetime and share of a mode that is scattered mostly that way can be far off.", "It would be the same with one isotope of each element, and the same by relaxation times. Tunnelling between modes gives 67% of it, or 0.49 W/(m K), which is left out of the shares of the heat above. Our own correction for the longest sound waves, which phono3py's mesh samples poorly, gives 6% of the conductivity. In grains of 100 nm, whose walls scatter every phonon, it is 0.69 W/(m K), or 93% as much. That includes 0.49 W/(m K) of tunnelling, which was calculated again with the walls' scattering added to the modes' widths. Of the heat in those grains, tunnelling aside, half is carried below 71 cm⁻¹ and nine tenths below 287, and the lowest three branches carry 81%. Tunnelling isn't calculated again for the mean value with one isotope of each element, but is held at 0.49 W/(m K). No value is given without four-phonon scattering, since it came out over three times as high or unphysical, as can happen where a mode has almost no three-phonon decay on the mesh.", "By the fitted force constants, the lowest optical mode at Γ is 131 cm⁻¹, moving the atoms mostly along b, with 65% of its kinetic energy on H and 31% on O (30% on O2); and the lowest mode of the waves that double the cell, at q = (0, 0, 1/2), is 73 cm⁻¹, moving the atoms mostly along b, with 80% of its kinetic energy on Y and 20% on O (16% on O1). A mode can be low because its atoms are heavy, so these shares needn't show which atom is held most loosely.", "At 300 K its phonons are strongly damped. Heat then also shifts their frequencies, which is left out, and can change the value by a third or more. The widths and the four-phonon share may be too high, and the conductivity too low, since the crystal has stiff bonds, with phonons up to 3811 cm⁻¹, and where such bonds swing, as in a molecular ion, this method can overstate four-phonon scattering. Hydrogen's zero-point motion is large, and its effect on the force constants is left out. In our test, r²SCAN gave LiH 1.5 times its measured conductivity, and NaH 3 times a pressed pellet's.", "A separate calculation of its harmonic spectrum, by frozen waves, found no imaginary mode at its own wavevectors.", "The remaining notes are on the crystal's structure and ground state.", "Learned potentials relaxed some other structures of this formula and put them higher, and DFT didn't calculate them, so one may still be lower."]}, "run_times": {"this_property": ["Drawing of randomly displaced supercells: 2 s on 4 vCPUs (AMD EPYC).", "r²SCAN single point, 182 runs: from 5 s (24 atoms, 12 k-points) to 19 s (40 atoms, 12 k-points) on 4 vCPUs (AMD EPYC), summing to 29 min.", "r²SCAN DFPT permittivity and Born charges with their ground state (8 atoms, 96 k-points, further k-points of its own for the field's response): 9 s on 16 vCPUs (AMD EPYC).", "phono3py and FourPhonon, phonon Boltzmann transport with three-phonon scattering and randomly sampled four-phonon processes, after a fit of force constants to given forces (8 atoms, 1,287 three-phonon q-points): 5.2 min on 16 vCPUs (AMD EPYC).", "Together these used 3.3 vCPU-hours."]}}